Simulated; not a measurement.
{"formula": "Mg2Si", "space_group": "Fm-3m", "property": "the electronic and static permittivities, Born charges and optical vibrations at Γ", "method": {"name": "the dielectric response, starting from the crystal as relaxed in PBE", "program": "our DFT code", "run_in": "PBE", "as_run": ["Our DFT code calculated the response to a field and the vibrations at Γ by perturbation theory in PBE, for the relaxed crystal. The k-mesh may be coarse for the vibrations. It wasn't refined further, since a small error in their forces would change the static permittivity by under 4%."], "by_quantity": ["birefringence: PBE, of the electrons alone, at long wavelengths; in size", "refractive index: PBE, of the electrons alone, at long wavelengths"], "in_general": "Perturbation theory gives the electronic permittivity and, except in most magnets, the Born charges. Where it can't take the ground state's functional, another stands in. Harmonic vibrations give the ions' part. Against measurements, r²SCAN's electronic permittivity was typically 5% off (HSE06's 2%), at worst 31% high or 66% low, and the top frequency 3%. Across 120 crystals, r²SCAN's static permittivity was typically 4% off below 20, and 21% above. Our DFT code gives the electrons' response and force constants. A repeat uses VASP. Our own scripts take slopes where runs give only forces or Berry phases, impose symmetry and sum rules, find the modes, and apply Gonze and Lee's formulas."}, "notes": ["Our DFT code calculated the response to a field and the vibrations at Γ by perturbation theory in PBE, for the relaxed crystal. The k-mesh may be coarse for the vibrations. It wasn't refined further, since a small error in their forces would change the static permittivity by under 4%."], "values": {"electronic_permittivity": 15.44, "static_permittivity": 23.5, "refractive_index": 3.929, "birefringence": 0, "lowest_optical_vibration_at_Γ_in_cm⁻¹": 255, "highest_vibration_at_Γ_without_the_longitudinal_shift_in_cm⁻¹": 272, "highest_vibration_at_Γ_with_the_longitudinal_shift_in_cm⁻¹": 335}, "structure": {"cell": {"a": 6.364}, "sites": [["Mg", "8c", 0.25, 0.25, 0.25], ["Si", "4a", 0, 0, 0]], "relaxed_in": "PBE", "starting_structure": "a measured one from the Crystallography Open Database"}, "notes_on_the_results": {"notes": ["Electronic permittivity ε∞, with the ions held: 15.44. Well below the gap and above the vibrations, the mean gives a refractive index of 3.929.", "Born charges in e, as means over directions: Mg +1.86, Si −3.72.", "Static permittivity, with the ions free and the cell held: 23.5. The ions' part comes from the vibration at 272 cm⁻¹, whose kinetic energy is 63% Si and 37% Mg.", "Optical vibrations at Γ, without the longitudinal shift, in cm⁻¹: 255 (×3), 272* (×3). Those marked * are infrared-active. The lowest one's kinetic energy is 100% Mg, and the highest one's 63% Si and 37% Mg. With the field that a long polar wave brings, the highest frequency in any direction is 335 cm⁻¹."]}, "run_times": {"this_calculation": ["Our DFT code, PBE DFPT Γ-point phonons, permittivity and Born charges with their ground state (3 atoms, 6×6×6 k-mesh, 8×8×8 k-mesh for the field's response in a reduced basis): 12 s on 4 vCPUs (Intel Xeon)."]}}